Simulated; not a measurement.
{"formula": "C10H18CaCl2N2O4", "space_group": "P2_1/c", "property": "relaxed structure and formation energy", "method": {"name": "r²SCAN+rVV10", "program": "dft", "known_error": "On molecular and organic crystals with hydrogen in our tests, none with a Hubbard U, it put 14 formation energies 0.1 eV per atom below their measured enthalpies, and made volumes 5% too small, on average. Its competing phases and elements may have used one too. Put on one zero, their energies agreed within 0.13 meV per atom in nine of ten, but about one magnetic run in fifty ended in another state."}, "notes": ["A learned potential took the relaxation's first steps, and DFT finished it. No distortion of lower symmetry was looked for, except any that an order of spins or orbitals brings, so the crystal may be unstable against one.", "The hull is built from a list of measured and predicted phases of these elements, in the same method. Most of those were relaxed by a learned potential and then loosely by DFT, which in a few left the potential's cell as it was.", "The formation energy leaves out zero-point energy, which matters with so much hydrogen, and in our tests those of compounds rich in N–H bonds lay 0.06 to 0.19 eV per atom below their measured enthalpies.", "An organic compound can lie far above the hull and still keep, since its bonds change only over high barriers.", "The groups are judged by their atoms' distances, and leave out bonds to metals.", "A label such as C1 counts that element's sites, in the structure's order.", "The formation energy is relative to fcc Ca, graphite, O₂ molecules, N₂ molecules, H₂ molecules and Cl₂ molecules.", "Our list of phases has no other structure of this formula, so none was compared.", "The gap in r²SCAN+rVV10 is typically 20 to 30% too narrow, by our tests."], "structure": {"cell": {"a": 10.581, "b": 9.197, "c": 7.417, "beta": 107.44}, "sites": [["Ca", "2a", 0, 0, 0], ["C", "4e", 0.0906, 0.1393, 0.633], ["C", "4e", 0.2011, 0.1018, 0.5473], ["C", "4e", 0.3306, 0.1812, 0.6454], ["C", "4e", 0.3755, 0.5686, 0.2077], ["C", "4e", 0.3998, 0.078, 0.8053], ["O", "4e", 0.0477, 0.2335, 0.1085], ["O", "4e", 0.052, 0.0404, 0.7212], ["N", "4e", 0.2355, 0.5571, 0.0784], ["H", "4e", 0.1648, 0.1224, 0.396], ["H", "4e", 0.1698, 0.6032, 0.1396], ["H", "4e", 0.2261, 0.606, 0.9493], ["H", "4e", 0.3119, 0.2097, 0.1895], ["H", "4e", 0.3533, 0.0802, 0.9185], ["H", "4e", 0.3896, 0.1914, 0.5477], ["H", "4e", 0.3818, 0.6623, 0.2991], ["H", "4e", 0.4394, 0.585, 0.1181], ["H", "4e", 0.5054, 0.1001, 0.8635], ["Cl", "4e", 0.2551, 0.5877, 0.6718]], "relaxed_in": "r²SCAN+rVV10", "before_relaxation": {"source": "a measured one from the Crystallography Open Database", "space_group": "P2_1/c", "cell": {"a": 10.681, "b": 9.198, "c": 7.52, "beta": 107.14}, "sites": [["Ca", "2a", 0, 0, 0], ["C", "4e", 0.0914, 0.1398, 0.6364], ["C", "4e", 0.199, 0.1021, 0.5479], ["C", "4e", 0.3285, 0.1806, 0.6424], ["C", "4e", 0.3721, 0.5701, 0.2015], ["C", "4e", 0.3984, 0.0764, 0.7978], ["O", "4e", 0.048, 0.2335, 0.1116], ["O", "4e", 0.0552, 0.0411, 0.7263], ["N", "4e", 0.233, 0.5574, 0.0769], ["H", "4e", 0.1693, 0.1252, 0.412], ["H", "4e", 0.1776, 0.598, 0.13], ["H", "4e", 0.2237, 0.5986, 0.966], ["H", "4e", 0.3126, 0.2243, 0.1933], ["H", "4e", 0.361, 0.0814, 0.9035], ["H", "4e", 0.3801, 0.1959, 0.5541], ["H", "4e", 0.3804, 0.6496, 0.2929], ["H", "4e", 0.4335, 0.5883, 0.1277], ["H", "4e", 0.4935, 0.0972, 0.8433], ["Cl", "4e", 0.2517, 0.587, 0.6722]]}}, "values": {"formation_energy_eV_per_atom": -0.608, "energy_above_hull_meV_per_atom": 113, "cohesive_energy_eV_per_atom": 4.53, "band_gap_eV": 5.5, "gap_is_direct": false, "least_direct_gap_eV": 5.51, "density_g_per_cm3": 1.65, "volume_Å3_per_atom": 9.31, "magnetic_order": "none", "covalent_groups_of_non_metals_per_formula_unit": {"C5H9NO2": 2}, "dimensions_of_bonding": 2, "is_polar": false, "nearest_neighbours_Å": {"N–H": 1.03, "C–H": 1.09, "C–O": 1.25, "H–Cl": 2.18, "Ca–O": 2.3}, "neighbours": {"Ca": "4 O (2 at 2.30 and 2 at 2.32 Å) and 2 Cl at 2.74 Å [CaO₄Cl₂ octahedron, angles 86 to 94°]", "C1": "2 O at 1.25 and 1.26 Å (126° apart) and 1 C at 1.53 Å", "C2": "1 H at 1.09 Å, 1 N at 1.51 Å and 2 C at 1.53 Å", "C3 and C5": "2 H at 1.09 Å (108 to 110° apart) and 2 C at 1.52 to 1.53 Å (C–C–C 102 to 103°)", "C4": "2 H at 1.09 Å (110° apart), 1 N at 1.51 Å and 1 C at 1.52 Å (N–C–C 104°)", "O1 and O2": "1 C at 1.25 to 1.26 Å and 1 Ca at 2.30 to 2.32 Å", "N": "2 H at 1.03 and 1.04 Å (110° apart) and 2 C at 1.51 Å (C–N–C 108°)", "H1, H4, H5, H6, H7, H8 and H9": "1 C at 1.09 Å", "H2": "1 N at 1.03 Å, facing 1 O at 2.03 Å (N–H···O 115°)", "H3": "1 N at 1.04 Å, facing 1 Cl at 2.18 Å (N–H···Cl 147°)", "Cl": "1 H at 2.18 Å (bonded to another atom) and 1 Ca at 2.74 Å"}, "lowest_mixture_of_other_formulas": [{"formula": "NH4Cl", "space_group": "P-43m", "share_of_atoms": 0.324, "formation_energy_eV_per_atom": -0.706, "structure_is_from": "the Materials Project"}, {"formula": "CH4", "space_group": "I-43m", "share_of_atoms": 0.27, "formation_energy_eV_per_atom": -0.258, "structure_is_from": "the Materials Project"}, {"formula": "C", "share_of_atoms": 0.189}, {"formula": "CaCO3", "space_group": "Pnma", "share_of_atoms": 0.113, "formation_energy_eV_per_atom": -2.484, "structure_is_from": "the Materials Project"}, {"formula": "CaCO3·6H2O", "space_group": "C2/c", "share_of_atoms": 0.104, "formation_energy_eV_per_atom": -1.38, "structure_is_from": "the Materials Project"}], "energy_above_that_mixture_meV_per_atom": 113}, "measured": ["Measured at 100 K: a = 10.681 Å, b = 9.198 Å, c = 7.520 Å and β = 107.14° (Lamberts et al., CrystEngComm, 2014; COD 7215051). The relaxed volume is 2.5% smaller. In the measured cell, the relaxed fractional coordinates put every atom but H within 0.06 Å of its measured place, and every H within 0.17 Å. A measured place of H is often rough, above all where it was found with X-rays, which hardly see H and put it too near the atom that it is bonded to."], "notes_on_the_results": {"notes": ["The strongest bonds, judged by their lengths, form layers, and the shortest contact between those is H–H at 2.48 Å. Between atoms other than H it is C–C at 3.35 Å.", "No moments survive from a start with parallel spins.", "The band gap is indirect, from a point near k = (0.3, 0, −0.2) to Γ. At their nearest, the two edges' k-points lie 0.22 Å⁻¹ apart. The least direct gap lies at a point near k = (0.33, 0, −0.03). Here k is in the reciprocal axes of the conventional cell."]}, "run_times": {"relaxation_and_ground_state": ["The learned potential PET-MAD, first guess at the structure, which DFT may not use (74 atoms): 20 s on 4 vCPUs (Intel Xeon).", "r²SCAN+rVV10 single point (74 atoms, 18 k-points, spin-polarised): 24 s on 16 vCPUs (AMD EPYC).", "r²SCAN+rVV10 relaxation, 2 runs (74 atoms): 24 s (60 k-points, 2 steps) and 41 s (18 k-points, 12 steps) on 16 vCPUs (AMD EPYC).", "r²SCAN+rVV10 single point with band energies, 3 runs (74 atoms, 20 k-points): from 12 s (bands at 10 k-points) to 43 s (bands at 63 k-points) on 16 vCPUs (AMD EPYC), summing to 85 s.", "Together these used 48 vCPU-minutes."]}}